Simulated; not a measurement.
{"molecule": "ZrCl(OMe)2", "what": "The cross section and rate for the ionisation of chlorodimethoxozirconium by electrons, with its polarisability, in the gas", "formula": "C2H6ClO2Zr", "ligands": {"OMe": "methoxo"}, "about": "Each species is calculated as one molecule in vacuum, in its lowest form found. Molecules are chosen to fill series, and some have never been made.", "series": ["The ions of MCl(OMe)2, in the gas", "The ions of ZrClX2, in the gas", "The ions of ZrClₙ(OMe)2, in the gas", "The ions of ZrCl₃₋ₙ(OMe)ₙ, in the gas", "The ions of ZrCl(OMe)ₙ, in the gas"], "method": {"structure": "The lowest form found of the neutral, a doublet, from starts that the learned potential OrbMol-v2 proposed. It was relaxed in ωB97X-D3(BJ), in PySCF.", "cross_section": "The binary-encounter-Bethe (BEB) model of Kim and Rudd (Phys. Rev. A 50, 3954), a formula with no fitted constant, on the binding and kinetic energies of Hartree–Fock orbitals from PySCF 2.15.1. Those are in def2-TZVP. The level with the largest share (100%) of the orbital that ωB97X-D3(BJ)'s ion lacks is moved to ωB97M-V's vertical ionisation energy, as is any that lies above that, and the others keep Hartree–Fock's energies, which are often too deep. The rates depend strongly on those levels, so they're rougher than the peak. It's the total over all the ions that a collision gives, but leaves out excitation followed by autoionisation. Orbitals of like energies are listed together. Atoms beyond Ne have that basis uncontracted, and SBKJC core potentials, after Huo and Kim (Chem. Phys. Lett. 319, 576). Ionisation from those cores is left out.", "on_G₀W₀'s_levels": "The same sum, on ωB97X-D3(BJ)'s orbitals in that basis, with their binding energies from PySCF's G₀W₀ (density-fitted, by analytic continuation), and with no level moved. Each estimates a band of the photoelectron spectrum, without spin–orbit coupling, though beyond about 20 eV a real band often breaks up into satellites. Levels that DFT puts deeper than 40 eV only keep DFT's energies, and are marked so. A level's make-up is Löwdin's, in the free atoms' orbitals. Each spin has levels of its own, which only roughly stand for the ion's multiplets.", "dipole_and_polarisability": "ωB97M-V without its VV10 term, in PySCF, with all electrons in x2c-TZVPPall and diffuse functions. The polarisability is the electronic part alone, from the dipole in small static fields."}, "checks_against_measurements": ["On 1 measured peak cross section of a transition metal's compound, BEB on Hartree–Fock's levels is off by 0.30 Å² (2.0%), but that is too few to judge. BEB on G₀W₀'s levels is off by 9.7%.", "The rates, and the cross sections away from the peak, aren't checked.", "On 23 measured first photoelectron bands of transition metals' compounds (mostly closed shells), G₀W₀ is off by a mean of 0.25 eV (2.6%) and at most 0.7 eV, which passes the limit of 5% that was set beforehand. Their deeper levels aren't checked.", "On 16 measured polarisabilities (of hydrides, halides, three metallocenes and OsO4), ωB97M-V is off by a mean of 0.31 Å³ (3.6%), which passes the limit of 6% that was set beforehand, as do its trends. It had no case like this one, so this counts as unchecked."], "vertical_ionisation_energy_eV": {"ωB97M-V": 6.7, "PBE0-D3(BJ)": 6.7, "r²SCAN-D4": 6.67, "B2GP-PLYP-D3(BJ)": 6.63, "CCSD(T)": 6.7}, "Hartree–Fock_orbitals_[binding_eV,kinetic_eV,electrons]": [[7.9, 29.3, 1, "moved to the ionisation energy"], [11.9, 33.1, 2], [12.0, 28.5, 2], [12.3, 42.9, 6], [12.5, 48.5, 2], [13.3, 30.8, 2], [16.6, 47.8, 2], [17.0, 34.3, 4], [17.0, 40.6, 4], [17.3, 46.3, 2], [24.8, 44.2, 4], [28.2, 15.8, 2], [35.4, 69.8, 4], [40.3, 42.0, 1], [42.1, 41.4, 4], [42.8, 42.3, 1], [68.9, 27.6, 2], [306.9, 436.0, 4], [559.1, 794.4, 4]], "BEB_cross_section_Å²": {"8 eV": 0.24, "10 eV": 0.593, "12 eV": 0.892, "15 eV": 2.56, "20 eV": 5.76, "30 eV": 10.6, "50 eV": 14.7, "70 eV": 15.8, "100 eV": 15.6, "200 eV": 12.7, "500 eV": 7.55, "1000 eV": 4.61}, "its_peak": {"eV": 79, "Å²": 15.9}, "BEB_rate_coefficient_for_Maxwellian_electrons_m³_per_s": {"kT = 2 eV": {"value": 7.7e-16, "with_the_methods'_highest_and_lowest_ionisation_energies": [7.6e-16, 7.9e-16]}, "kT = 3 eV": {"value": 4.2e-15, "with_the_methods'_highest_and_lowest_ionisation_energies": [4.2e-15, 4.3e-15]}, "kT = 5 eV": {"value": 2.3e-14, "with_the_methods'_highest_and_lowest_ionisation_energies": [2.3e-14, 2.3e-14]}, "kT = 10 eV": {"value": 1.1e-13, "with_the_methods'_highest_and_lowest_ionisation_energies": [1.1e-13, 1.1e-13]}}, "on_G₀W₀'s_levels": {"G₀W₀_levels_[binding_eV,kinetic_eV,electrons,make-up]": [[6.7, 28.3, 1, "67% Zr 4d, 30% Zr 5s"], [10.9, 47.5, 4, "55% O 2p, 25% Cl 3p"], [11.2, 46.9, 3, "52% O 2p"], [11.4, 28.3, 2, "70% Cl 3p"], [11.4, 34.3, 1, "54% Cl 3p, 26% O 2p"], [11.4, 38.2, 1, "40% Cl 3p, 34% O 2p"], [11.4, 42.2, 1, "42% O 2p, 27% Cl 3p"], [12.3, 29.7, 2, "64% Cl 3p"], [15.4, 45.4, 2, "38% O 2p, 36% C 2p"], [15.7, 33.3, 4, "48% C 2p, 24% O 2p"], [15.7, 37.2, 2, "42% C 2p, 30% O 2p"], [15.7, 43.5, 2, "38% O 2p, 34% C 2p"], [15.9, 49.6, 2, "50% O 2p, 26% C 2p"], [22.2, 46.3, 4, "36% C 2s, 31% H 1s"], [23.6, 15.9, 2, "90% Cl 3s"], [30.2, 70.9, 4, "60% O 2s"], [36.2, 41.6, 1, "100% Zr 4p"], [37.4, 40.8, 5, "93% Zr 4p"], [60.8, 27.8, 2, "97% Zr 4s", "DFT's"], [280.9, 435.6, 4, "99% C 1s", "DFT's"], [523.0, 793.8, 4, "100% O 1s", "DFT's"]], "BEB_cross_section_Å²": {"8 eV": 0.237, "10 eV": 0.594, "12 eV": 1.3, "15 eV": 3.45, "20 eV": 7.33, "30 eV": 12.7, "50 eV": 17.2, "70 eV": 18.2, "100 eV": 17.8, "200 eV": 14.2, "500 eV": 8.43, "1000 eV": 5.12}, "its_peak": {"eV": 75, "Å²": 18.2}, "BEB_rate_coefficient_for_Maxwellian_electrons_m³_per_s": {"kT = 2 eV": 9.1e-16, "kT = 3 eV": 5.3e-15, "kT = 5 eV": 2.9e-14, "kT = 10 eV": 1.3e-13}, "agreement": "Its first level, at 6.73 eV, is within 1% of ωB97M-V's vertical ionisation energy. Its peak is 15% above that on Hartree–Fock's levels, and its rate at kT = 3 eV is 26% above theirs."}, "in_ωB97M-V": {"dipole_moment_D": 3.54, "mean_polarisability_Å³": 14.9}, "atoms_in_ωB97X-D3(BJ)_Å": "Zr 0.000 0.000 0.000; Cl -1.312 -1.859 0.712; C 1.055 0.301 -3.124; O 0.596 0.137 -1.811; H 1.252 1.358 -3.330; H 1.981 -0.264 -3.271; H 0.306 -0.064 -3.834; C 0.848 2.429 2.085; O 0.469 1.387 1.228; H 0.093 3.222 2.067; H 1.808 2.850 1.769; H 0.944 2.059 3.110", "run_times": ["ωB97X-D3(BJ) relaxations of a neutral species, with its vibrations, and its single points in four functionals and with spin–orbit coupling, and its ions at that structure, its Hartree–Fock orbitals and its dipole in small fields, in PySCF (12 atoms): 1,036 s on 8 vCPUs (AMD EPYC).", "ωB97X-D3(BJ) single points of a neutral and its cation, with the neutral's Hartree–Fock orbitals and G0W0 levels, in PySCF (12 atoms): 230 s on 4 vCPUs (Intel Xeon)."]}